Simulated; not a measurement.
{"material": "Si₀.₉₃₇₅Sn₀.₀₆₂₅/Si₀.₁₂₅Ge₀.₈₇₅ on Si₀.₅Ge₀.₅(001)", "family": "junctions of silicon, germanium and tin", "design": {"substrate": "Si0.5Ge0.5", "face": "001", "first": "Si0.9375Sn0.0625", "second": "Si0.125Ge0.875"}, "junction": "Si₀.₉₃₇₅Sn₀.₀₆₂₅/Si₀.₁₂₅Ge₀.₈₇₅ on Si₀.₅Ge₀.₅(001)", "substrate": "Si0.5Ge0.5", "face": "001", "method": "VASP. Each layer is strained to the substrate's lattice and relaxed in r²SCAN+rVV10. Its band edges are HSE06's, plus the shift that spin–orbit coupling gives the valence edge in r²SCAN. A superlattice of the two, relaxed in r²SCAN, lines them up. An alloy's conduction edge is the centre of its lowest unfolded valley. Its valence edge comes from the centre of its cell's three top levels, split again by the standard three-band formula, with its parents' calculated splitting under this strain and the cell's own strength of spin–orbit coupling.", "check_against_measurements": {"summary": "Against 19 measured junctions on (001), the barrier for holes missed by 0.10 eV on average, which passed narrowly. Most were measured by only one laboratory each, 17 have pure silicon as one side, and only three differ in tin, by up to 10%. The four barriers for electrons all join silicon to alloys with at most 35% germanium, so those in germanium-rich or tin alloys are unchecked, as are junctions of germanium with its tin alloys, the (110) face and the gaps.", "properties": {"barrier for holes": {"bar": "met", "least_change_taken_as_resolved": "0.2 eV"}, "barrier for electrons": {"bar": "missed, with only four measured junctions against the six needed, though those were 0.05 eV off on average", "least_change_taken_as_resolved": "0.2 eV"}}}, "limits": "The atoms are at rest and the interfaces abrupt. Each layer is taken as coherent and uniform, whether or not it could be grown so. This method's gaps are mostly too small, by up to about 0.3 eV in cubic III–V compounds, 0.5 in cubic II–VI ones and 0.9 in ZnO, so it can close a narrow gap that is really open. Against the centre of the top levels in cells of 256 atoms, in r²SCAN without spin–orbit coupling, an alloy's valence edge was mostly within 0.04 eV, but up to 0.12 too low in alloys of very unlike anions, whose highest, partly localised level lay up to 0.18 above it. The small cell also mixes the valleys, so the conduction edge can lie 0.3 eV above the cell's lowest level, and is then uncertain by about 0.1.", "definition": "A barrier is the step in energy that a carrier meets in passing from the first layer into the second, as the mean of the superlattice's two interfaces. For electrons it is the second layer's conduction edge less the first's, and for holes the first layer's valence edge less the second's.", "barriers_eV": {"HSE06": {"electrons": 0.506, "holes": -0.521}, "HSE06 with spin–orbit coupling": {"electrons": 0.506, "holes": -0.588}}, "alignment_as_calculated": "of type II, with electrons in the first layer and holes in the second, whose edges lie 0.27 eV apart", "first_layer": {"material": "Si0.9375Sn0.0625", "cell": "one special quasirandom structure of 32 atoms", "unstrained_a_by_Vegards_law_A": 5.5, "mean_strain_in_plane_percent": 0.75, "strain_along_growth_axis_percent": -0.62, "mean_tensile_stress_in_plane_GPa": 1.3, "mean_bond_lengths_A": {"Si–Si": 2.37, "Si–Sn": 2.532}, "band_gap_eV": {"HSE06": 0.879, "HSE06 with spin–orbit coupling": 0.859}, "HSE06_valleys_above_conduction_edge_eV": {"Δ": [0.16, 0.16, 0.0], "X": [0.29, 0.26, 0.13], "L": [0.97, 0.98, 0.98, 0.97], "Γ": [2.06]}, "splitting_of_top_two_valence_bands_from_its_parents_under_this_strain_eV": 0.075, "small_cells_own_highest_level_above_the_valence_edge_eV": -0.007, "structure_before_relaxing": {"cell_A": [[7.836, 0.0, 0.0], [0.0, 7.836, 0.0], [0.0, 0.0, 10.923]], "symbols": ["Si", "Si", "Si", "Si", "Si", "Si", "Si", "Si", "Si", "Si", "Si", "Si", "Si", "Si", "Si", "Si", "Si", "Si", "Si", "Si", "Si", "Sn", "Si", "Si", "Si", "Si", "Si", "Si", "Si", "Si", "Si", "Sn"], "positions_A": [[0.0, 0.0, 0.683], [1.959, 0.0, 2.048], [1.959, 1.959, 3.414], [0.0, 1.959, 4.779], [0.0, 0.0, 6.144], [1.959, 0.0, 7.51], [1.959, 1.959, 8.875], [0.0, 1.959, 10.241], [0.0, 3.918, 0.683], [1.959, 3.918, 2.048], [1.959, 5.877, 3.414], [0.0, 5.877, 4.779], [0.0, 3.918, 6.144], [1.959, 3.918, 7.51], [1.959, 5.877, 8.875], [0.0, 5.877, 10.241], [3.918, 0.0, 0.683], [5.877, 0.0, 2.048], [5.877, 1.959, 3.414], [3.918, 1.959, 4.779], [3.918, 0.0, 6.144], [5.877, 0.0, 7.51], [5.877, 1.959, 8.875], [3.918, 1.959, 10.241], [3.918, 3.918, 0.683], [5.877, 3.918, 2.048], [5.877, 5.877, 3.414], [3.918, 5.877, 4.779], [3.918, 3.918, 6.144], [5.877, 3.918, 7.51], [5.877, 5.877, 8.875], [3.918, 5.877, 10.241]]}, "structure_after_relaxing": {"cell_A": [[7.836, 0.0, 0.0], [0.0, 7.836, 0.0], [0.0, 0.0, 10.931]], "symbols": ["Si", "Si", "Si", "Si", "Si", "Si", "Si", "Si", "Si", "Si", "Si", "Si", "Si", "Si", "Si", "Si", "Si", "Si", "Si", "Si", "Si", "Sn", "Si", "Si", "Si", "Si", "Si", "Si", "Si", "Si", "Si", "Sn"], "positions_A": [[0.001, 0.003, 0.682], [1.943, 0.02, 2.074], [1.94, 1.978, 3.416], [0.018, 1.974, 4.753], [0.11, 0.015, 6.023], [1.935, 0.021, 7.48], [1.953, 1.965, 8.882], [0.017, 1.979, 10.277], [0.024, 3.915, 0.711], [1.944, 3.9, 2.079], [1.959, 5.859, 3.389], [0.018, 5.857, 4.751], [0.003, 3.895, 6.122], [1.939, 3.902, 7.486], [1.845, 5.878, 8.778], [0.027, 5.856, 10.272], [3.92, 0.117, 0.779], [5.895, 0.02, 2.076], [5.895, 1.959, 3.443], [3.898, 1.975, 4.758], [3.801, -0.002, 6.054], [5.892, 0.019, 7.492], [5.876, 2.073, 8.986], [3.897, 1.983, 10.284], [3.903, 3.808, 0.809], [5.897, 3.9, 2.081], [5.875, 5.879, 3.416], [3.898, 5.859, 4.756], [3.915, 3.917, 6.15], [5.898, 3.891, 7.492], [6.001, 5.753, 8.882], [3.899, 5.863, 10.271]]}}, "second_layer": {"material": "Si0.125Ge0.875", "cell": "one special quasirandom structure of 32 atoms", "unstrained_a_by_Vegards_law_A": 5.623, "mean_strain_in_plane_percent": -1.46, "strain_along_growth_axis_percent": 0.97, "mean_tensile_stress_in_plane_GPa": -2.2, "mean_bond_lengths_A": {"Ge–Ge": 2.429, "Si–Ge": 2.391, "Si–Si": 2.357}, "band_gap_eV": {"HSE06": 0.864, "HSE06 with spin–orbit coupling": 0.777}, "HSE06_valleys_above_conduction_edge_eV": {"Δ": [0.0, 0.0, 0.22], "L": [0.09, 0.07, 0.08, 0.07], "X": [0.18, 0.16, 0.33], "Γ": [0.54]}, "splitting_of_top_two_valence_bands_from_its_parents_under_this_strain_eV": 0.101, "small_cells_own_highest_level_above_the_valence_edge_eV": -0.004, "structure_before_relaxing": {"cell_A": [[7.836, 0.0, 0.0], [0.0, 7.836, 0.0], [0.0, 0.0, 11.402]], "symbols": ["Si", "Si", "Ge", "Ge", "Ge", "Ge", "Ge", "Ge", "Ge", "Ge", "Ge", "Ge", "Ge", "Ge", "Ge", "Ge", "Ge", "Ge", "Ge", "Si", "Ge", "Ge", "Ge", "Si", "Ge", "Ge", "Ge", "Ge", "Ge", "Ge", "Ge", "Ge"], "positions_A": [[0.0, 0.0, 0.713], [1.959, 0.0, 2.138], [1.959, 1.959, 3.563], [0.0, 1.959, 4.989], [0.0, 0.0, 6.414], [1.959, 0.0, 7.839], [1.959, 1.959, 9.264], [0.0, 1.959, 10.69], [0.0, 3.918, 0.713], [1.959, 3.918, 2.138], [1.959, 5.877, 3.563], [0.0, 5.877, 4.989], [0.0, 3.918, 6.414], [1.959, 3.918, 7.839], [1.959, 5.877, 9.264], [0.0, 5.877, 10.69], [3.918, 0.0, 0.713], [5.877, 0.0, 2.138], [5.877, 1.959, 3.563], [3.918, 1.959, 4.989], [3.918, 0.0, 6.414], [5.877, 0.0, 7.839], [5.877, 1.959, 9.264], [3.918, 1.959, 10.69], [3.918, 3.918, 0.713], [5.877, 3.918, 2.138], [5.877, 5.877, 3.563], [3.918, 5.877, 4.989], [3.918, 3.918, 6.414], [5.877, 3.918, 7.839], [5.877, 5.877, 9.264], [3.918, 5.877, 10.69]]}, "structure_after_relaxing": {"cell_A": [[7.836, 0.0, 0.0], [0.0, 7.836, 0.0], [0.0, 0.0, 11.355]], "symbols": ["Si", "Si", "Ge", "Ge", "Ge", "Ge", "Ge", "Ge", "Ge", "Ge", "Ge", "Ge", "Ge", "Ge", "Ge", "Ge", "Ge", "Ge", "Ge", "Si", "Ge", "Ge", "Ge", "Si", "Ge", "Ge", "Ge", "Ge", "Ge", "Ge", "Ge", "Ge"], "positions_A": [[0.025, 0.006, 0.737], [1.942, 0.008, 2.108], [1.982, 1.927, 3.542], [0.004, 1.955, 4.961], [0.0, 0.005, 6.393], [1.967, 0.009, 7.807], [1.982, 1.956, 9.255], [0.004, 1.929, 10.673], [0.0, 3.914, 0.716], [1.967, 3.909, 2.129], [1.96, 5.907, 3.512], [0.005, 5.881, 4.962], [0.005, 3.913, 6.388], [1.963, 3.909, 7.812], [1.96, 5.881, 9.225], [0.005, 5.908, 10.674], [3.892, 0.026, 0.71], [5.896, 0.008, 2.107], [5.854, 1.954, 3.565], [3.913, 1.95, 4.955], [3.918, 0.028, 6.365], [5.869, 0.009, 7.806], [5.855, 1.951, 9.261], [3.915, 1.954, 10.651], [3.918, 3.892, 0.687], [5.869, 3.91, 2.13], [5.876, 5.882, 3.538], [3.912, 5.886, 4.956], [3.913, 3.891, 6.358], [5.873, 3.909, 7.812], [5.878, 5.885, 9.23], [3.915, 5.882, 10.65]]}}, "superlattice_before_relaxing": {"cell_A": [[7.836, 0.0, 0.0], [0.0, 7.836, 0.0], [0.0, 0.0, 33.429]], "symbols": ["Si", "Si", "Si", "Si", "Si", "Si", "Si", "Si", "Si", "Si", "Si", "Si", "Si", "Si", "Si", "Si", "Si", "Si", "Si", "Si", "Si", "Sn", "Si", "Si", "Si", "Si", "Si", "Si", "Si", "Si", "Si", "Sn", "Si", "Si", "Si", "Si", "Si", "Si", "Si", "Si", "Si", "Si", "Si", "Si", "Si", "Si", "Si", "Si", "Si", "Si", "Ge", "Ge", "Ge", "Ge", "Ge", "Ge", "Ge", "Ge", "Ge", "Ge", "Ge", "Ge", "Ge", "Ge", "Ge", "Ge", "Ge", "Si", "Ge", "Ge", "Ge", "Si", "Ge", "Ge", "Ge", "Ge", "Ge", "Ge", "Ge", "Ge", "Si", "Si", "Ge", "Ge", "Ge", "Ge", "Ge", "Ge", "Ge", "Ge", "Ge", "Si", "Ge", "Ge", "Ge", "Ge"], "positions_A": [[0.001, 0.003, 0.682], [1.943, 0.02, 2.074], [1.94, 1.978, 3.416], [0.018, 1.974, 4.753], [0.11, 0.015, 6.023], [1.935, 0.021, 7.48], [1.953, 1.965, 8.882], [0.017, 1.979, 10.277], [0.024, 3.915, 0.711], [1.944, 3.9, 2.079], [1.959, 5.859, 3.389], [0.018, 5.857, 4.751], [0.003, 3.895, 6.122], [1.939, 3.902, 7.486], [1.845, 5.878, 8.778], [0.027, 5.856, 10.272], [3.92, 0.117, 0.779], [5.895, 0.02, 2.076], [5.895, 1.959, 3.443], [3.898, 1.975, 4.758], [3.801, 7.835, 6.054], [5.892, 0.019, 7.492], [5.876, 2.073, 8.986], [3.897, 1.983, 10.284], [3.903, 3.808, 0.809], [5.897, 3.9, 2.081], [5.875, 5.879, 3.416], [3.898, 5.859, 4.756], [3.915, 3.917, 6.15], [5.898, 3.891, 7.492], [6.001, 5.753, 8.882], [3.899, 5.863, 10.271], [0.001, 0.003, 11.613], [1.943, 0.02, 13.005], [1.94, 1.978, 14.347], [0.018, 1.974, 15.685], [0.024, 3.915, 11.642], [1.944, 3.9, 13.01], [1.959, 5.859, 14.321], [0.018, 5.857, 15.682], [3.92, 0.117, 11.71], [5.895, 0.02, 13.008], [5.895, 1.959, 14.374], [3.898, 1.975, 15.689], [3.903, 3.808, 11.741], [5.897, 3.9, 13.012], [5.875, 5.879, 14.347], [3.898, 5.859, 15.687], [0.025, 0.006, 17.134], [1.942, 0.008, 18.505], [1.982, 1.927, 19.939], [0.004, 1.955, 21.358], [0.0, 0.005, 22.79], [1.967, 0.009, 24.204], [1.982, 1.956, 25.652], [0.004, 1.929, 27.07], [0.0, 3.914, 17.113], [1.967, 3.909, 18.526], [1.96, 5.907, 19.909], [0.005, 5.881, 21.359], [0.005, 3.913, 22.785], [1.963, 3.909, 24.209], [1.96, 5.881, 25.622], [0.005, 5.908, 27.071], [3.892, 0.026, 17.107], [5.896, 0.008, 18.504], [5.854, 1.954, 19.962], [3.913, 1.95, 21.352], [3.918, 0.028, 22.762], [5.869, 0.009, 24.203], [5.855, 1.951, 25.658], [3.915, 1.954, 27.048], [3.918, 3.892, 17.084], [5.869, 3.91, 18.527], [5.876, 5.882, 19.935], [3.912, 5.886, 21.353], [3.913, 3.891, 22.755], [5.873, 3.909, 24.209], [5.878, 5.885, 25.627], [3.915, 5.882, 27.047], [0.025, 0.006, 28.489], [1.942, 0.008, 29.859], [1.982, 1.927, 31.293], [0.004, 1.955, 32.712], [0.0, 3.914, 28.468], [1.967, 3.909, 29.881], [1.96, 5.907, 31.264], [0.005, 5.881, 32.713], [3.892, 0.026, 28.461], [5.896, 0.008, 29.859], [5.854, 1.954, 31.316], [3.913, 1.95, 32.706], [3.918, 3.892, 28.438], [5.869, 3.91, 29.882], [5.876, 5.882, 31.289], [3.912, 5.886, 32.708]]}, "superlattice_after_relaxing": {"cell_A": [[7.836, 0.0, 0.0], [0.0, 7.836, 0.0], [0.0, 0.0, 33.429]], "symbols": ["Si", "Si", "Si", "Si", "Si", "Si", "Si", "Si", "Si", "Si", "Si", "Si", "Si", "Si", "Si", "Si", "Si", "Si", "Si", "Si", "Si", "Sn", "Si", "Si", "Si", "Si", "Si", "Si", "Si", "Si", "Si", "Sn", "Si", "Si", "Si", "Si", "Si", "Si", "Si", "Si", "Si", "Si", "Si", "Si", "Si", "Si", "Si", "Si", "Si", "Si", "Ge", "Ge", "Ge", "Ge", "Ge", "Ge", "Ge", "Ge", "Ge", "Ge", "Ge", "Ge", "Ge", "Ge", "Ge", "Ge", "Ge", "Si", "Ge", "Ge", "Ge", "Si", "Ge", "Ge", "Ge", "Ge", "Ge", "Ge", "Ge", "Ge", "Si", "Si", "Ge", "Ge", "Ge", "Ge", "Ge", "Ge", "Ge", "Ge", "Ge", "Si", "Ge", "Ge", "Ge", "Ge"], "positions_A": [[-0.003, -0.005, 0.749], [1.967, -0.003, 2.07], [1.971, 1.99, 3.365], [0.02, 1.981, 4.693], [0.111, 0.026, 5.991], [1.929, 0.025, 7.467], [1.953, 1.968, 8.875], [0.021, 1.985, 10.272], [-0.007, 3.921, 0.716], [1.97, 3.918, 2.008], [1.966, 5.843, 3.38], [0.019, 5.85, 4.738], [0.003, 3.884, 6.099], [1.934, 3.898, 7.475], [1.842, 5.877, 8.764], [0.032, 5.852, 10.265], [3.918, 0.02, 0.719], [5.866, -0.002, 2.076], [5.863, 1.963, 3.408], [3.894, 1.98, 4.753], [3.798, 7.836, 6.046], [5.895, 0.023, 7.482], [5.876, 2.078, 8.985], [3.894, 1.993, 10.286], [3.922, 3.897, 0.674], [5.864, 3.918, 2.053], [5.866, 5.871, 3.422], [3.894, 5.852, 4.759], [3.914, 3.914, 6.15], [5.901, 3.886, 7.482], [6.003, 5.749, 8.875], [3.895, 5.854, 10.271], [0.003, 0.004, 11.594], [1.938, 0.024, 12.99], [1.925, 1.941, 14.384], [0.002, 1.923, 15.747], [0.034, 3.915, 11.649], [1.931, 3.897, 13.062], [1.952, 5.897, 14.34], [0.002, 5.916, 15.7], [3.919, 0.121, 11.7], [5.903, 0.024, 12.985], [5.916, 1.946, 14.372], [3.92, 1.947, 15.667], [3.893, 3.806, 11.769], [5.91, 3.898, 13.018], [5.888, 5.893, 14.329], [3.92, 5.891, 15.659], [0.023, -0.005, 17.104], [1.945, -0.0, 18.476], [1.986, 1.929, 19.905], [0.006, 1.957, 21.335], [0.001, 0.01, 22.785], [1.968, 0.012, 24.209], [1.984, 1.956, 25.668], [0.006, 1.929, 27.094], [0.001, 3.926, 17.065], [1.97, 3.92, 18.49], [1.96, 5.908, 19.894], [0.007, 5.88, 21.353], [0.006, 3.909, 22.782], [1.965, 3.907, 24.215], [1.96, 5.881, 25.634], [0.006, 5.907, 27.093], [3.898, -0.002, 17.07], [5.896, -0.001, 18.485], [5.851, 1.957, 19.933], [3.913, 1.953, 21.334], [3.918, 0.031, 22.755], [5.869, 0.012, 24.208], [5.854, 1.951, 25.675], [3.914, 1.954, 27.072], [3.92, 3.922, 17.032], [5.869, 3.92, 18.493], [5.878, 5.88, 19.924], [3.912, 5.884, 21.345], [3.914, 3.888, 22.751], [5.873, 3.907, 24.215], [5.877, 5.885, 25.641], [3.914, 5.881, 27.072], [0.028, 0.006, 28.517], [1.939, 0.01, 29.899], [1.978, 1.922, 31.349], [-0.002, 1.947, 32.786], [0.001, 3.913, 28.502], [1.966, 3.907, 29.928], [1.957, 5.912, 31.311], [-0.002, 5.887, 32.768], [3.889, 0.029, 28.492], [5.898, 0.011, 29.888], [5.855, 1.945, 31.364], [3.916, 1.941, 32.768], [3.916, 3.889, 28.473], [5.869, 3.906, 29.925], [5.876, 5.889, 31.325], [3.917, 5.894, 32.759]]}, "run_times": ["r²SCAN+rVV10 relaxation of a strained layer in VASP, 2 runs (32 atoms): 780 to 1,251 s each on 16 vCPUs (AMD EPYC).", "r²SCAN and HSE06 levels of a strained layer in VASP, 2 runs (32 atoms): 600 to 2,819 s each on 16 vCPUs (AMD EPYC, Intel Xeon).", "r²SCAN levels of a strained layer, without and with spin–orbit coupling, in VASP, 2 runs (32 atoms): 213 to 746 s each on 16 vCPUs (AMD EPYC).", "r²SCAN relaxation of the superlattice in VASP (96 atoms): 904 s on 60 vCPUs (Intel Xeon)."]}